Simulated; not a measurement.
{"formula": "VCuZn3", "space_group": "C2/m", "property": "electric field gradients and quadrupole couplings", "method": {"name": "r²SCAN", "program": "dft", "known_error": "In our tests on 74 crystals, none a known magnet or with a U, 83 quadrupole couplings lay typically 10% from the measured ones, but small ones can be far off, and in four salts with nearly degenerate d orbitals Fe's Mössbauer splittings were mostly 1.6 to 3 times too large."}, "notes": ["The gradients are for atoms at rest. Vzz is the tensor's principal value of largest size. A coupling is the size of eQVzz/h, for the isotope's tabulated quadrupole moment Q (Stone, IAEA, INDC(NDS)-0833, 2021). A site's number counts its element's sites in the structure's order.", "The gradients are those of the magnetic state, whose order, uneven filling of the orbitals or slight distortion can give a site a gradient or an asymmetry that the structure's symmetry forbids. Where it makes a site's atoms differ, the largest is given. An NQR line leaves out the hyperfine field of that order, which would split it."], "caution": "Some of these results are doubtful; see the notes after them.", "structure": {"cell": {"a": 15.318, "b": 3.126, "c": 5.726, "beta": 101.07}, "sites": [["V", "4i", 0.2054, 0, 0.3616], ["Cu", "4i", 0.4001, 0, 0.9522], ["Zn", "4i", 0.003, 0, 0.2366], ["Zn", "4i", 0.1957, 0, 0.858], ["Zn", "4i", 0.4015, 0, 0.4517]], "relaxed_in": "r²SCAN", "starting_structure": "a calculated one from the Alexandria database"}, "values": {"sites": {"V": {"Vzz_1e21_V_per_m2": 3.83, "asymmetry": 0.27, "isotope": "51V", "quadrupole_coupling_size_MHz": 4.81, "highest_NQR_line_MHz": 1.02}, "Cu": {"Vzz_1e21_V_per_m2": -1.04, "asymmetry": 0.66, "Vzz_axis": "at 85° to its shortest bond (to Zn)", "isotope": "63Cu", "quadrupole_coupling_size_MHz": 5.53, "highest_NQR_line_MHz": 2.96}, "Zn1": {"Vzz_1e21_V_per_m2": -2.08, "asymmetry": 0.21, "isotope": "67Zn", "quadrupole_coupling_size_MHz": 6.14, "highest_NQR_line_MHz": 1.83}, "Zn2": {"Vzz_1e21_V_per_m2": -5.72, "asymmetry": 0.07, "isotope": "67Zn", "quadrupole_coupling_size_MHz": 16.9, "highest_NQR_line_MHz": 5.05}, "Zn3": {"Vzz_1e21_V_per_m2": -2.93, "asymmetry": 0.48, "isotope": "67Zn", "quadrupole_coupling_size_MHz": 8.64, "highest_NQR_line_MHz": 2.49}}}, "ground_state": {"method": "r²SCAN", "program": "dft", "energy_above_hull_meV_per_atom": 110, "magnetic_order": "antiferromagnetic"}, "notes_on_the_results": {"notes": ["By Löwdin's projections, Cu's d orbitals hold 9.79 electrons, and dxy + dx²−y² − (dxz + dyz)/2 − dz² is 0.00, with z along the axis of Vzz. These counts move charge from anions to cations, so they compare only between sites with like neighbours, and to about 0.03 electron. A positive imbalance makes Vzz more positive, but uneven p orbitals, which aren't counted, often outweigh it.", "At V, Zn1, Zn2 and Zn3, a coarser mesh of k-points may change the gradient by up to a quarter, or by 0.04 × 10²¹ V/m² where it is small.", "The remaining notes are on the crystal's structure and ground state.", "Only some starts reach its moments, and DFT often gives such a metal moments that the real one lacks, so this one's may not be real."]}, "run_times": {"this_property": ["r²SCAN single point with electric field gradients, 2 runs (20 atoms, spin-polarised): 87 s (400 k-points) and 2.5 min (720 k-points) on 16 vCPUs (Intel Xeon).", "r²SCAN single point (20 atoms, 400 k-points, spin-polarised): 2.0 min on 16 vCPUs (Intel Xeon).", "Together these used 95 vCPU-minutes."]}}